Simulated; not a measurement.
{"step": "HBr* + O* → OH* + Br*", "face": "β-Mo₂N(001)", "about": "Part of a network of reactions for the thermal atomic layer deposition of Mo2N on itself. The slab was cut from the crystal at rev-vdW-DF2's lattice (a = 4.244, c = 7.987 Å), and is 10.3 Å thick, with its lowest 67% of atoms held and Mo and N outermost. In rev-vdW-DF2 it had the lowest surface energy of 12 endings with the film's own formula, of 8 low-index faces that aren't polar, each in its smallest cell. In rev-vdW-DF2's tests of this slab with Cl, CO and an adatom, a finer k-mesh than the energies' moved an energy of adsorption by up to 0.03 eV (1.3%), a wider cell (where the site was the same) by 0.01 eV (0.4%), and more held layers by 0.01 eV (0.6%), where the percentages are of those energies' mean size. In rev-vdW-DF2 3.5% of the bulk crystal's phonon modes are imaginary, down to 125i cm⁻¹, so it may distort, though this slab didn't. By that functional's static energies this ending would take up more N wherever the film is stable, so a lone fragment here binds to a face that would probably be partly covered. Vibrations are taken on a rigid slab, so by the reduced mass the stretch of a bond to one of its N, other than H's, can be a quarter or more too low. The film is taken to be this form of the crystal, though it may grow in another, or be amorphous.", "method": "Plane-wave PAW DFT in our DFT code. rev-vdW-DF2 made the structures and vibrations, from starts that learned potentials proposed, and r²SCAN+rVV10, optB88-vdW and RPBE are single points on those structures. optB88-vdW is close kin to rev-vdW-DF2, so their agreement shows little, and RPBE has no dispersion, so it binds large fragments too weakly. A star marks what is adsorbed. Each fragment is alone in its cell on a clean face, where a film that grows is crowded and rough. Energies are electronic, with no zero-point energy unless they say so. The slab is Mo72N36, with its lowest 72 atoms held, in a cell of 1.08 nm² by 27.5 Å, with a dipole correction. Its k-mesh is 2×2 shifted for structures and 3×3 shifted for energies, which are extrapolated from a Gaussian smearing of 0.2 eV. Each energy had a search for lower electronic states. rev-vdW-DF2's also tested for a magnet, and the other methods have spin only where it found one. Wavenumbers are with the slab held still, so by the reduced mass the stretch of a bond to one of its atoms is too low, by up to about half where that atom is much the lighter. Reactants and products are each at their lowest found, and apart, from runs that aren't among those timed here. Atoms count as bonded within 1.22 times the sum of their covalent radii plus 0.1 Å, and hollows of different stacking aren't told apart.", "search": "The learned potential PET-MAD began 36 scans and 80 guesses with the bonds half made, and refined the lowest. DFT tried 1 of the lowest paths, and a lower one may exist. Moves between sites and conformers are taken to be faster than the step. One calculator jumped between all these structures, which is the likely cause of any warning on its trajectory's energy.", "known_errors": ["Against 15 barriers of small molecules on Ru, Rh, Ir and NiAl, derived from measurements (three are those of functionals that match molecular beams, one of them RPBE), the mean absolute error was 0.41 eV (46% of the mean size) in rev-vdW-DF2, 0.50 (55%) in r²SCAN+rVV10, 0.35 (39%) in optB88-vdW and 0.16 (18%) in RPBE. On average rev-vdW-DF2 put the 7 from the gas 0.56 eV (77%) too low, the 5 splittings on the surface 0.29 eV (31%) too low and the 3 recombinations 0.28 eV (22%) too high. In rev-vdW-DF2, 29 differences between them of over 0.2 eV (0.87 on average) were 58% off, and 86% had the right sign. So rev-vdW-DF2 missed our pass mark (0.2 eV and 25%, with differences under 50% off and 85% right in sign). RPBE met it. Trends between faces are barely tested. No measured case had a halogen, a precursor or a large ligand, or was on Mo or a silicide.", "A random 162 steps were searched again on PET-MAD alone, about three times as hard and from another seed. In rev-vdW-DF2 its top was over 0.1 eV lower (about 14% of a typical barrier) in 24, and that much higher in 11. Only 10 of the lower ones were converged saddles that lead to the products, and those were at most 0.5 eV lower.", "As a test of the program alone, VASP made r²SCAN+rVV10 single points on the same structures for 1099 steps of smaller fragments without spin. Its barriers differed from our DFT code's by a mean 0.004 eV (0.6% of their mean size), and by at most 0.03."], "outcome": "On the lowest proposed path DFT found no saddle, and its start relaxed straight to the products. The top is no stationary point: DFT relaxed it with its reacting coordinates held where PET-MAD's path was highest, and with springs on any other bond within the adsorbate that was about to part.", "top_above_the_reactants_eV": {"rev-vdW-DF2": 0.1, "r²SCAN+rVV10": 0.03, "optB88-vdW": 0.09, "RPBE": 0.05, "range": "0.07 eV, of values near zero (0.07 eV without RPBE)"}, "reaction_energy_eV": {"rev-vdW-DF2": -1.85, "r²SCAN+rVV10": -2.03, "optB88-vdW": -1.83, "RPBE": -1.72, "range": "0.31 eV, 17% of their mean size (0.20 eV without RPBE)", "signs": "agree"}, "rates": {"about": "By transition-state theory, at kT/h over the highest in free energy of the top and the two sides, with no tunnelling, diffusion or count of equivalent paths. Where two fragments meet, a constant is per site, and is to be multiplied by both coverages. The adsorbate's atoms vibrate harmonically on a rigid slab, with imaginary modes and those under 50 cm⁻¹ raised to that, which understates the entropy of what is loosely bound.", "°C": [200, 300, 400], "forward": {"rev-vdW-DF2_zero_point_change_to_the_top_eV": -0.01, "rev-vdW-DF2_prefactor_over_the_top_at_300_°C_per_s": "8.9e+12", "log10_rate_constant_per_s": {"rev-vdW-DF2": [11.9, 12.1, 12.2], "r²SCAN+rVV10": [12.6, 12.7, 12.8], "optB88-vdW": [12.0, 12.2, 12.3], "RPBE": [12.4, 12.6, 12.6], "range": [0.7, 0.6, 0.6], "range_without_RPBE": [0.7, 0.6, 0.6]}}, "backward": {"rev-vdW-DF2_zero_point_change_to_the_top_eV": -0.13, "rev-vdW-DF2_prefactor_over_the_top_at_300_°C_per_s": "2.0e+13", "log10_rate_constant_per_s": {"rev-vdW-DF2": [-6.2, -2.8, -0.3], "r²SCAN+rVV10": [-7.4, -3.7, -1.2], "optB88-vdW": [-5.8, -2.4, 0.0], "RPBE": [-4.2, -1.1, 1.1], "range": [3.2, 2.6, 2.3], "range_without_RPBE": [1.6, 1.3, 1.2]}}}, "in_rev-vdW-DF2": {"apart": {"HBr*": "Br to 1 Mo", "O*": "O to 3 Mo", "Br*": "Br to 4 Mo", "OH*": "O to 2 Mo"}, "along_the_path": {"top": {"eV_against_the_top_on_the_structures_mesh": 0.0, "parting_Br1–H2_Å": 1.43, "forming_H2–O3_Å": 2.57, "bonded": "Br to 1 Mo; O to 2 Mo"}, "after": {"eV_against_the_top_on_the_structures_mesh": -1.92, "parting_Br1–H2_Å": 4.08, "forming_H2–O3_Å": 0.98, "bonded": "Br to 4 Mo; O to 2 Mo"}}, "at_the_top": {"bonds_to_the_slab_Å": {"Br1–Mo(s)": [2.83], "O3–Mo(s)": [1.98, 2.05]}, "own_bonds_Å": {"Br1–H2": 1.43}, "bader_charge_e": -1.0, "bader_charges_e": {"Br1": -0.14, "H2": 0.17, "O3": -1.03}, "work_function_eV": {"clean": 4.15, "with_it": 3.96}, "d_band_centre_of_the_bonded_atoms_when_clean_eV": -0.32, "largest_move_of_a_slab_atom_Å": 0.23, "wavenumbers_cm-1": "232i 37i 38 92 194 248 265 512 2452", "structure_Å": "Br1 0.00 0.00 2.56; H2 -0.41 -1.36 2.41; O3 -1.25 -3.40 1.10; Mo(s) 0.19 0.28 -0.25; Mo(s) 0.03 -2.80 -0.28; Mo(s) -2.75 -2.90 -0.20"}}, "run_times": ["a search for a fragment's poses with the learned potential PET-MAD (110 atoms): 328 s on 16 vCPUs (Intel Xeon).", "a search for a step's saddles with the learned potential PET-MAD (111 atoms): 770 s on 16 vCPUs (AMD EPYC).", "rev-vdW-DF2 search for a saddle and its ends in our DFT code, with the learned potential PET-MAD choosing the steps (111 atoms): 1,501 s on 16 vCPUs (Intel Xeon).", "rev-vdW-DF2 relaxation of a slab in our DFT code (108 atoms): 56 s on 16 vCPUs (AMD EPYC).", "rev-vdW-DF2 single point on a slab in our DFT code, with a search for lower electronic states, 3 runs (108 to 111 atoms): 31 to 1,487 s each on 16 vCPUs (AMD EPYC, Intel Xeon).", "r²SCAN+rVV10 single point on a slab in our DFT code, with a search for lower electronic states, 2 runs (108 to 111 atoms): 227 to 246 s each on 16 vCPUs (AMD EPYC).", "optB88-vdW single point on a slab in our DFT code, with a search for lower electronic states, 2 runs (108 to 111 atoms): 95 to 160 s each on 16 vCPUs (Intel Xeon).", "RPBE single point on a slab in our DFT code, with a search for lower electronic states, 2 runs (108 to 111 atoms): 122 to 197 s each on 16 vCPUs (Intel Xeon).", "rev-vdW-DF2 force constants of an adsorbate by finite differences in our DFT code (111 atoms): 453 s on 16 vCPUs (AMD EPYC)."]}